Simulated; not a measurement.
{"formula": "K3SbS4", "space_group": "Cmc2_1", "property": "relaxed structure and ground state", "method": {"name": "BEEF-vdW", "program": "VASP 6.6.1", "in_general": "The crystal is relaxed with density functional theory in VASP, a plane-wave PAW code, using BEEF-vdW, a nonlocal van der Waals functional that was trained on molecules, solids and surfaces, with spin. DFT starts from a learned potential's guess (PET-MAD or PET-OMat) where that lies near the starting structure, and from the starting structure too where the guess goes far. A few collinear magnetic orders are tried wherever a moment survives, and the relaxation keeps the starting symmetry unless such an order lowers it. All this is at 0 K, for perfectly ordered crystals, without zero-point energy, spin–orbit coupling or a Hubbard U. VASP gives the energies, forces and stresses, and our own optimiser moves the atoms and the cell, with the stress corrected for the finite cutoff."}, "values": {"volume_Å3_per_atom": 31.25, "density_g_per_cm3": 2.44, "formation_energy_eV_per_atom": -0.961, "band_gap_eV": 2.2, "least_direct_gap_eV": 2.2, "magnetic_order": "none"}, "structure": {"cell": {"a": 10.981, "b": 11.575, "c": 7.869}, "sites": [["K", "4a", 0, 0.1958, 0], ["K", "8b", 0.2192, 0.4648, 0.0043], ["Sb", "4a", 0, 0.256, 0.5006], ["S", "4a", 0, 0.0728, 0.363], ["S", "4a", 0, 0.4056, 0.2928], ["S", "8b", 0.1761, 0.2728, 0.6732]], "relaxed_in": "BEEF-vdW", "starting_structure": "a measured one from the Crystallography Open Database", "before_relaxation": {"space_group": "Cmc2_1", "cell": {"a": 10.712, "b": 11.289, "c": 7.705}, "sites": [["K", "4a", 0, 0.2007, 0], ["K", "8b", 0.2232, 0.4699, 0.0078], ["Sb", "4a", 0, 0.2547, 0.4996], ["S", "4a", 0, 0.071, 0.3553], ["S", "4a", 0, 0.4091, 0.2957], ["S", "8b", 0.1778, 0.2692, 0.6748]]}}, "measured": ["Measured at an unlisted temperature: a = 10.712 Å, b = 11.289 Å and c = 7.705 Å (Bensch and Dürichen, Zeitschrift für Kristallographie - New Crystal Structures 212, 95, 1997; COD 8103946). The relaxed volume is 7.3% larger. In the measured cell, the relaxed fractional coordinates put every atom within 0.08 Å of its measured place."], "notes_on_the_results": {"notes": ["Relaxed K₃SbS₄: space group Cmc2_1, 16 atoms in the primitive cell, 31.25 Å³ per atom, 2.44 g/cm³", "Neighbours: K1 has 7 S (5 at 3.19 to 3.35 and 2 at 3.83 Å). K2 has 6 S at 3.26 to 3.46 Å. Sb has 4 S (2 at 2.37 and 2 at 2.38 Å) [SbS₄ tetrahedron]. S1 has 1 Sb at 2.38 Å and 4 K (1 at 3.19, 1 at 3.29 and 2 at 3.31 Å). S2 has 1 Sb at 2.38 Å and 5 K (2 at 3.29, 1 at 3.35 and 2 at 3.38 Å). S3 has 1 Sb at 2.37 Å and 5 K at 3.26 to 3.83 Å. The shortest K–K distance is 3.93 Å and K–Sb 3.99 Å.", "Formation energy: −0.961 eV per atom, from bcc K (space group Im-3m), rhombohedral Sb (space group R-3m) and orthorhombic S₈ (space group Fddd).", "Magnetism: no moments survive from a start with parallel spins.", "Band gap (BEEF-vdW): 2.20 eV, direct, at Γ."]}, "run_times": {"this_calculation": ["VASP, BEEF-vdW single point, 2 runs (16 atoms): 1.8 min (48 k-points) and 2.0 min (16 k-points, spin-polarised, light settings) on 32 vCPUs (AMD EPYC).", "The learned potential PET-OMat, finite-difference Hessian to precondition DFT's relaxation (16 atoms): 11 s on 4 vCPUs (Intel Xeon).", "VASP, BEEF-vdW relaxation (16 atoms, 16 k-points, 3 steps): 3.3 min on 32 vCPUs (AMD EPYC).", "VASP, BEEF-vdW single point with band energies (16 atoms, 3×3×3 k-mesh, bands at 47 k-points): 3.5 min on 32 vCPUs (AMD EPYC).", "Together these used 5.7 vCPU-hours."]}}